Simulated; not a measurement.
{"formula": "CsIn3Cl8", "space_group": "P-3m1", "property": "effective masses", "method": {"name": "r²SCAN+rVV10 without spin–orbit coupling or phonons, as the bare bands' conductivity masses, averaged over each edge's carriers at 300 K", "program": "The DFT code and BoltzTraP2 26.3.1", "known_error": "We have no test on bands as narrow as its holes', whose masses depend strongly on the functional, and whose real carriers often hop as small polarons, while in our tests the electrons' masses of 12 semiconductors were 8% off HSE06's."}, "notes": ["A carrier's mass is the harmonic mean over directions.", "The distance to the next band is the least at one k-point, among the states within 0.1 eV of the edge.", "The remaining notes are on the crystal's structure and ground state.", "The gap of a halide in r²SCAN+rVV10 is typically 25 to 35% too narrow, by our tests."], "structure": {"cell": {"a": 7.48, "c": 10.205}, "sites": [["Cs", "1a", 0, 0, 0], ["In", "1b", 0, 0, 0.5], ["In", "2d", "1/3", "2/3", 0.1919], ["Cl", "2d", "1/3", "2/3", 0.9604], ["Cl", "6i", 0.1618, 0.8382, 0.2747]], "relaxed_in": "r²SCAN+rVV10", "starting_structure": "a calculated one from the Alexandria database"}, "values": {"electron_mass_mₑ": 0.53, "electron_masses_by_direction_mₑ": {"in the ab plane": 0.42, "along c": 1.0}, "electron_density_of_states_mass_mₑ": 0.54, "effective_density_of_conduction_states_at_300_K_per_cm3": 1e+19, "conduction_bottom_at": "A", "distance_to_the_next_conduction_band_eV": 1.1, "hole_mass_mₑ": 5.5, "hole_masses_by_direction_mₑ": {"in the ab plane": 4.0, "along c": 24}, "hole_density_of_states_mass_mₑ": 6.6, "effective_density_of_valence_states_at_300_K_per_cm3": 4.3e+20, "valence_top_at": "K", "distance_to_the_next_valence_band_eV": 1.14}, "ground_state": {"method": "r²SCAN+rVV10", "program": "dft", "energy_above_hull_meV_per_atom": 122, "magnetic_order": "none"}, "run_times": {"this_property": ["r²SCAN+rVV10 single point with band energies, 5 runs (12 atoms, 18 k-points): from 8 s (bands at 24 k-points) to 29 s (bands at 320 k-points) on 16 vCPUs (Intel Xeon), summing to 91 s.", "BoltzTraP2, band interpolation and Boltzmann transport (12 atoms, 2 bands, 210 irreducible k-points): 2 s on 4 vCPUs (AMD EPYC).", "Together these used 24 vCPU-minutes."]}}